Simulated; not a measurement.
{"formula": "SrPdInGa", "space_group": "R3m", "property": "Bader charges", "method": {"name": "r²SCAN, with Bader's analysis of the density", "program": "our DFT code", "known_error": "In our tests on over 100 crystals, our DFT code's and VASP's mean charges of an element differed by 0.01 e in the median, and by about 0.3 e at most, in perchlorates, where our DFT code's match a calculation with all the electrons."}, "notes": ["A Bader charge is not an oxidation state: in a salt it's usually smaller, and in an alloy it also counts how the atoms share the space.", "Our own script averages the atoms' charges, and gives any maximum of the density on a bond between two like atoms of a non-metal or metalloid to those atoms.", "Electrons between the atoms, as in an electride, count as an atom's unless the density has a maximum there."], "values": {"mean_charges_e": {"Sr": 1.38, "Pd": -1.04, "In": -0.2, "Ga": -0.14}, "mean_basin_volumes_Å3": {"Sr": 21.3, "Pd": 26.0, "In": 30.5, "Ga": 21.7}}, "structure": {"cell": {"a": 4.469, "c": 17.251}, "sites": [["Sr", "3a", 0, 0, 0], ["Pd", "3a", 0, 0, 0.1959], ["In", "3a", 0, 0, 0.799], ["Ga", "3a", 0, 0, 0.5451]], "relaxed_in": "r²SCAN", "starting_structure": "a calculated one from the Alexandria database"}, "ground_state": {"method": "r²SCAN", "program": "our DFT code", "energy_above_hull_meV_per_atom": 92, "magnetic_order": "none"}, "run_times": {"this_property": ["Our DFT code, r²SCAN single point with Bader charges (4 atoms, 2,560 k-points): 35 s on 4 vCPUs (AMD EPYC)."]}}